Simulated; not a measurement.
{"formula": "Ag3CuRh2O6", "space_group": "C2/m", "property": "relaxed structure and formation energy", "method": {"name": "r²SCAN", "program": "dft", "known_error": "On oxides and halides in our tests, it missed measured formation enthalpies by 0.07 eV per atom and volumes by 1% on average. Its competing phases and elements may have used any of our builds. Put on one zero, their energies agreed within 0.13 meV per atom in nine of ten, but about one magnetic run in fifty ended in another state."}, "notes": ["A learned potential took the relaxation's first steps, and DFT finished it. No distortion of lower symmetry was looked for, except any that an order of spins or orbitals brings, so the crystal may be unstable against one.", "The hull is built from a list of measured and predicted phases of these elements, in the same method. Most of those were relaxed by a learned potential and then loosely by DFT, which in a few left the potential's cell as it was.", "In our tests the cohesive energies of 22 transition metals missed by 0.4 eV per atom on average, and a compound carries its elements' errors in proportion.", "A label such as Ag1 counts that element's sites, in the structure's order.", "The formation energy is relative to fcc Ag, fcc Cu, fcc Rh and O₂ molecules.", "Our list of phases has no other structure of this formula, so none was compared.", "r²SCAN binds monovalent Cu in oxides too weakly against divalent Cu and the metal, by about 0.1 eV for each Cu atom in our test against measurement. So it makes Cu₂O unstable against CuO and Cu, though the real one is stable.", "Without a U, r²SCAN can turn an insulating oxide or halide with moments into a metal.", "r²SCAN can give a metal moments that are too large, or that the real one lacks, and can choose the wrong order."], "caution": "Some of these results are doubtful; see the notes after them.", "structure": {"cell": {"a": 5.265, "b": 9.118, "c": 6.454, "beta": 105.86}, "sites": [["Ag", "2a", 0, 0, 0], ["Ag", "4g", 0, 0.3324, 0], ["Cu", "2d", 0, 0.5, 0.5], ["Rh", "4h", 0, 0.1667, 0.5], ["O", "4i", 0.1135, 0, 0.3373], ["O", "8j", 0.1117, 0.3337, 0.3371]], "relaxed_in": "r²SCAN", "before_relaxation": {"source": "a calculated one, made by putting other elements into a structure from the Materials Project or the Crystallography Open Database and relaxing it with the learned potential PET-OMat", "space_group": "C2/m", "cell": {"a": 5.322, "b": 9.205, "c": 6.527, "beta": 105.8}, "sites": [["Ag", "2a", 0, 0, 0], ["Ag", "4g", 0, 0.3301, 0], ["Cu", "2d", 0, 0.5, 0.5], ["Rh", "4h", 0, 0.1667, 0.5], ["O", "4i", 0.1067, 0, 0.3369], ["O", "8j", 0.1146, 0.3309, 0.3371]]}}, "values": {"formation_energy_eV_per_atom": -0.67, "energy_above_hull_meV_per_atom": 0, "cohesive_energy_eV_per_atom": 4.04, "band_gap_eV": 0.0, "states_at_fermi_level_per_eV_per_atom": 0.04, "unenhanced_sommerfeld_coefficient_mJ_per_K2_per_mol_of_atoms": 0.1, "density_g_per_cm3": 7.68, "volume_Å3_per_atom": 12.42, "magnetic_order": "antiferromagnetic", "kind_of_order_is_decided_in_this_method": true, "net_moment_μB_per_formula_unit": 0.0, "dimensions_of_bonding": 3, "is_polar": false, "nearest_neighbours_Å": {"Cu–O": 2.02, "Rh–O": 2.03, "Ag–O": 2.09}, "neighbours": {"Ag1": "2 O at 2.09 Å (180° apart) and 6 Ag (2 at 3.03 and 4 at 3.04 Å)", "Ag2": "2 O at 2.09 Å (179° apart) and 6 Ag (3 at 3.03, 2 at 3.04 and 1 at 3.06 Å)", "Cu": "6 O at 2.02 Å [CuO₆ octahedron, angles 83 to 97°]", "Rh": "6 O at 2.03 Å [RhO₆ octahedron, angles 82 to 97°]", "O1": "1 Cu at 2.02 Å, 2 Rh at 2.03 Å and 1 Ag at 2.09 Å", "O2": "1 Cu at 2.02 Å, 2 Rh at 2.03 Å and 1 Ag at 2.09 Å"}, "shortest_distances_of_other_pairs_Å": {"Cu–Rh": 3.04, "Rh–Rh": 3.04, "Ag–Rh": 3.56, "Ag–Cu": 3.56}, "lowest_mixture_of_other_formulas": [{"formula": "RhO2", "space_group": "P4_2/mnm", "share_of_atoms": 0.5, "formation_energy_eV_per_atom": -0.956, "structure_is_from": "the Materials Project"}, {"formula": "Ag3O", "space_group": "P-31m", "share_of_atoms": 0.333, "formation_energy_eV_per_atom": -0.128, "structure_is_from": "the Materials Project"}, {"formula": "CuO", "space_group": "C2/c", "share_of_atoms": 0.167, "formation_energy_eV_per_atom": -0.771, "structure_is_from": "the Materials Project"}], "energy_above_that_mixture_meV_per_atom": -21}, "notes_on_the_results": {"notes": ["The states at the Fermi level are averaged over about 0.1 eV. Its bands overlap so little that this average may be what gives it most of them, so they and the Sommerfeld coefficient are only rough.", "Through its 6 O, Cu shares edges with 6 Rh. Through its 6 O, Rh shares edges with 3 Cu and 3 Rh. That count leaves out Ag.", "Any gap is under 0.05 eV, as the valence and conduction bands touch or nearly do. They are at most 0.02 eV apart."]}, "run_times": {"relaxation_and_ground_state": ["The learned potential PET-MAD, first guess at the structure, which DFT may not use (12 atoms): 12 s on 4 vCPUs (AMD EPYC).", "r²SCAN single point, 2 runs (12 atoms): 13 s (192 k-points, light settings) and 16 s (63 k-points, spin-polarised) on 4 vCPUs (AMD EPYC).", "r²SCAN single point, 19 runs (spin-polarised): from 5 s (12 atoms, 192 k-points, light settings) to 34 s (24 atoms, 350 k-points) on 16 vCPUs (AMD EPYC), summing to 4.3 min.", "r²SCAN relaxation (12 atoms, 240 k-points, spin-polarised, 5 steps): 25 s on 16 vCPUs (AMD EPYC).", "r²SCAN single point with band energies, 3 runs (24 atoms, 350 k-points, spin-polarised): from 47 s (bands at 34 k-points) to 86 s (bands at 228 k-points) on 16 vCPUs (AMD EPYC), summing to 3.1 min.", "Together these used 2.1 vCPU-hours."]}}